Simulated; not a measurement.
{"formula": "Ti3C2", "space_group": "P6_3/mmc", "property": "Bader charges", "method": {"name": "r²SCAN, with Bader's analysis of the density", "program": "our DFT code", "known_error": "In our tests on over 100 crystals, our DFT code's and VASP's mean charges of an element differed by 0.01 e in the median, and by about 0.3 e at most, in perchlorates, where our DFT code's match a calculation with all the electrons."}, "notes": ["Sites are numbered by element in the order of the structure's list, and are given only where an element's atoms differ by 0.05 e or more.", "A Bader charge is not an oxidation state: in a salt it's usually smaller, and in an alloy it also counts how the atoms share the space.", "Our own script averages the atoms' charges, and gives any maximum of the density on a bond between two like atoms of a non-metal or metalloid to those atoms.", "Electrons between the atoms, as in an electride, count as an atom's unless the density has a maximum there."], "structure": {"cell": {"a": 3.064, "c": 15.122}, "sites": [["Ti", "2a", 0, 0, 0], ["Ti", "4f", "1/3", "2/3", 0.1558], ["C", "4f", "1/3", "2/3", 0.5858]], "relaxed_in": "r²SCAN", "starting_structure": "a calculated one from the Materials Project"}, "values": {"mean_charges_e": {"Ti": 1.34, "C": -2.01}, "charges_of_unlike_sites_e": {"Ti1": 1.73, "Ti2": 1.15}, "mean_basin_volumes_Å3": {"Ti": 11.7, "C": 13.3}}, "ground_state": {"method": "r²SCAN", "program": "our DFT code", "energy_above_hull_meV_per_atom": 89, "magnetic_order": "none"}, "notes_on_the_results": {"notes": ["The remaining notes are on the crystal's structure and ground state.", "The crystal lies 89 meV per atom above another structure of this formula, one from Alexandria in space group Fddd."]}, "run_times": {"this_property": ["Our DFT code, r²SCAN single point with Bader charges (10 atoms, 1,024 k-points): 19 s on 4 vCPUs (AMD EPYC)."]}}